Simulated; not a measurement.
{"material": "amorphous Ge₃₆Si₁₄Se₅₀", "nominal_atomic_percent": {"Ge": 36.0, "Se": 50.0, "Si": 14.0}, "how_its_cells_were_made": "A learned potential (a NEP) cooled 6 melts of about 100 atoms (starting temperature 1200 K) at 0.7 K/ps, under 0.3 GPa, and another, PET-MAD, annealed them. VASP, in r²SCAN+rVV10 without spin, then relaxed each glass's atoms and volume at 0 K. The melts were cooled under a load, which was chosen to bring six trial glasses near their measured densities. So fast a quench leaves more disorder than a real glass has, and the composition may really crystallise or unmix.", "cell": "Number 3 of 6. One cell's values scatter about the glass's.", "atoms_in_the_cell": {"Ge": 36, "Se": 50, "Si": 14}, "structure": {"method": "A learned potential's quench, last relaxed in r²SCAN+rVV10 by our DFT code.", "cubic_cell_side_angstrom": 13.859, "positions_angstrom": {"Ge": [[7.87, 6.11, 4.42], [11.17, 9.96, 2.74], [7.22, 9.36, 2.49], [1.61, 11.42, 10.07], [0.73, 11.29, 0.27], [9.04, 2.03, 4.86], [13.01, 8.28, 9.83], [13.08, 3.02, 4.07], [2.61, 3.89, 0.46], [7.68, 11.78, 1.8], [0.62, 4.29, 8.95], [12.4, 9.12, 12.06], [7.55, 12.43, 13.29], [4.97, 8.65, 6.8], [4.86, 4.77, 2.34], [2.17, 0.51, 8.58], [8.76, 9.09, 8.66], [9.42, 8.75, 1.24], [3.18, 11.05, 2.51], [13.6, 5.98, 10.66], [2.32, 12.05, 5.74], [8.54, 11.32, 5.82], [2.84, 9.64, 11.37], [5.22, 9.95, 12.12], [10.07, 9.15, 12.79], [13.51, 11.04, 2.54], [5.68, 8.8, 0.46], [8.93, 11.07, 11.8], [10.99, 7.86, 8.26], [13.62, 5.45, 4.52], [7.36, 9.49, 10.79], [10.63, 7.69, 5.54], [0.11, 10.22, 8.37], [0.8, 5.78, 13.02], [4.32, 11.17, 7.12], [5.79, 6.4, 0.59]], "Se": [[5.04, 10.43, 4.07], [5.21, 7.76, 9.11], [7.25, 13.28, 9.65], [2.07, 5.75, 4.03], [10.76, 4.01, 5.27], [12.77, 11.46, 12.59], [10.21, 12.16, 1.88], [3.71, 12.34, 9.14], [4.86, 2.56, 0.47], [12.16, 2.4, 8.18], [8.71, 2.69, 9.6], [5.21, 12.23, 12.87], [1.09, 13.66, 10.7], [5.98, 12.94, 6.51], [11.22, 13.78, 10.51], [6.71, 13.69, 2.89], [2.26, 5.98, 10.23], [8.15, 4.05, 12.91], [13.32, 13.43, 3.25], [12.71, 7.61, 4.11], [10.9, 10.19, 5.14], [13.39, 5.8, 7.09], [11.39, 3.58, 11.71], [3.22, 13.59, 4.09], [1.55, 2.4, 2.29], [9.9, 11.29, 8.12], [3.58, 5.05, 7.27], [10.51, 13.84, 5.51], [7.4, 4.85, 6.57], [10.17, 5.62, 8.82], [0.94, 2.56, 5.87], [10.04, 1.88, 2.52], [7.37, 4.13, 2.71], [1.32, 10.28, 4.21], [8.41, 7.62, 11.93], [4.56, 2.93, 4.77], [4.94, 5.73, 12.3], [12.46, 1.0, 0.05], [13.71, 8.1, 0.08], [5.35, 6.62, 4.29], [1.37, 2.98, 12.18], [8.18, 0.87, 13.06], [3.26, 8.59, 1.36], [9.98, 6.4, 1.38], [12.96, 4.7, 0.68], [2.0, 8.75, 7.61], [5.49, 2.41, 10.75], [7.59, 8.97, 6.53], [2.0, 13.29, 0.35], [0.63, 13.02, 6.99]], "Si": [[5.87, 3.69, 12.64], [0.43, 0.71, 1.35], [9.37, 12.54, 10.01], [10.86, 2.13, 10.04], [2.62, 4.01, 5.44], [5.32, 4.85, 5.8], [7.95, 5.45, 0.85], [13.14, 3.02, 13.08], [5.31, 12.67, 4.37], [11.49, 4.48, 7.38], [7.46, 1.3, 10.93], [1.84, 9.26, 13.52], [10.9, 0.01, 3.33], [2.99, 8.03, 9.55]]}}, "density": {"method": "The volume that VASP's r²SCAN+rVV10 gave after the learned potential's quench.", "known_error": "It was about 4% under the measured density in 32 chalcogenide glasses and films.", "g_per_cm3": 4.34}, "thermal_conductivity": {"method": "Calculated by the harmonic theory of Allen and Feldman, in r²SCAN+rVV10 without spin, by our plane-wave PAW DFT code. That relaxed the cell's atoms again at its volume, to 0.003 eV/Å, and found its force constants by perturbation theory, at 300 eV and Γ. They were interpolated to 4×4×4 wavevectors, with the long-ranged forces of the Born charges. A mode's diffusivity sums its couplings to the others by the heat flux, and we gave that sum's delta function a Gaussian's standard deviation of 0.46 meV, which is four spacings of the lower half of the modes. The modes have Bose–Einstein statistics, and the structure is frozen at every temperature. Anharmonicity, the long free paths of sound waves, any electrons' heat and a film's interfaces are left out.", "known_error": "It usually reads low, and it failed its check on changes. For about 35 chalcogenide glasses and films at room temperature, it gave a median of about 0.75 of the measured value, and 0.6 to 1.15 for eight in ten. Most bulk selenides read about 0.7, as did Ge₂Sb₂Te₅, the best-measured film, while one laboratory's films and two Te-rich glasses mostly read high. It followed the changes among bulk Ge–Ga–Se glasses, but among like tellurides it did worse than assuming none. Other temperatures are unchecked, and many such glasses soften or crystallise below 600 K.", "at_300_k_w_per_m_k": 0.189, "along_x_y_and_z_at_300_k_w_per_m_k": [0.203, 0.17, 0.193], "by_temperature_w_per_m_k": {"100 K": 0.165, "150 K": 0.178, "200 K": 0.184, "250 K": 0.187, "300 K": 0.189, "400 K": 0.191, "500 K": 0.191, "600 K": 0.192}}, "dielectric_response": {"method": "Perturbation theory in r²SCAN+rVV10 by our DFT code, on one shifted k-point, with the ions' part from the harmonic modes at Γ. One soft mode can dominate that part in a cell.", "known_error": "These weren't checked against measurements, and defect levels in a quenched cell's gap can inflate them. In 99 chalcogenide cells the electronic constant was a median 6% above that of a method in VASP, and the static one 9%. In this cell, the program warned that the k-points may be too few for this response.", "electronic_dielectric_constant": 9.85, "static_dielectric_constant": 16.4, "mean_born_charges_e": {"Ge": 1.49, "Se": -1.74, "Si": 2.37}}, "run_times": ["r²SCAN+rVV10 relaxation, perturbation theory with a field and Allen–Feldman sums in our DFT code (100 atoms): 931 s on 16 vCPUs (AMD EPYC)."]}